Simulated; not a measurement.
{"formula": "Ba2SmInSe5", "space_group": "Cmc2_1", "property": "relaxed structure and ground state", "method": {"name": "PBEsol", "program": "our DFT code", "in_general": "The crystal is relaxed with density functional theory in our DFT code, a plane-wave PAW code, using PBEsol, a GGA functional, with spin. DFT starts from a learned potential's guess (PET-MAD or PET-OMat) where that lies near the starting structure, and from the starting structure too where the guess goes far. A few collinear magnetic orders are tried wherever a moment survives, and the relaxation keeps the starting symmetry unless such an order lowers it. All this is at 0 K, for perfectly ordered crystals, without zero-point energy, spin–orbit coupling, a Hubbard U or long-range dispersion forces.", "caveats": ["Sm's empty 4f level may really lie below the conduction band, and narrow the gap.", "Holding 4f in the core can leave false steps in formation energy against La and Lu, which keep it in the valence. We haven't measured them in PBEsol. A frozen 4f shell overstates the lanthanides' contraction. In our r²SCAN tests against measured cells, insulators' volumes were typically 2% too large with Pr or Nd and 1 to 2% too small with Dy to Tm, against 0.5% too large with Y, La or Lu.", "Our PAW files hold the 4f electrons of Sm in the core, as those of a trivalent ion, so its 4f moments and levels are left out unless a method treats that shell by name."]}, "notes": ["Sm is calculated as trivalent, with its 4f electrons held in the core, so their moment and levels are left out. Its PAW file is pslibrary's, regenerated by Quantum ESPRESSO 7.5's atomic code with an added f projector that was set by agreement with VASP.", "Holding 4f in the core can leave false steps in formation energy against La and Lu, which keep it in the valence. We haven't measured them in PBEsol. A frozen 4f shell overstates the lanthanides' contraction. In our r²SCAN tests against measured cells, insulators' volumes were typically 2% too large with Pr or Nd and 1 to 2% too small with Dy to Tm, against 0.5% too large with Y, La or Lu. Sm's empty 4f level may really lie below the conduction band, and narrow the gap."], "structure": {"cell": {"a": 4.272, "b": 18.729, "c": 13.154}, "sites": [["Ba", "4a", 0, 0.1166, 0], ["Ba", "4a", 0, 0.1311, 0.3687], ["Sm", "4a", 0, 0.2113, 0.6663], ["In", "4a", 0, 0.4494, 0.2433], ["Se", "4a", 0, 0.0487, 0.6276], ["Se", "4a", 0, 0.2909, 0.0216], ["Se", "4a", 0, 0.3141, 0.3182], ["Se", "4a", 0, 0.3599, 0.682], ["Se", "4a", 0, 0.4946, 0.9185]], "relaxed_in": "PBEsol", "starting_structure": "a measured one from the Crystallography Open Database", "before_relaxation": {"space_group": "Cmc2_1", "cell": {"a": 4.287, "b": 18.805, "c": 13.25}, "sites": [["Ba", "4a", 0, 0.1162, 0], ["Ba", "4a", 0, 0.1312, 0.3675], ["Sm", "4a", 0, 0.2108, 0.6642], ["In", "4a", 0, 0.4486, 0.2447], ["Se", "4a", 0, 0.0481, 0.6324], ["Se", "4a", 0, 0.291, 0.0208], ["Se", "4a", 0, 0.3143, 0.3153], ["Se", "4a", 0, 0.3588, 0.6814], ["Se", "4a", 0, 0.4948, 0.9163]]}}, "values": {"volume_Å3_per_atom": 29.24, "density_g_per_cm3": 5.9, "formation_energy_eV_per_atom": -1.645, "band_gap_eV": 1.02, "least_direct_gap_eV": 1.02, "magnetic_order_without_4f_moments": "none"}, "measured": ["Measured at 153 K: a = 4.287 Å, b = 18.805 Å and c = 13.250 Å (Yin et al., Inorganic Chemistry, 2012; COD 4329520). The relaxed volume is 1.5% smaller. In the measured cell, the relaxed fractional coordinates put every atom within 0.07 Å of its measured place."], "notes_on_the_results": {"notes": ["Relaxed Ba₂SmInSe₅: space group Cmc2_1, 18 atoms in the primitive cell, 29.24 Å³ per atom, 5.90 g/cm³", "Neighbours: Ba1 and Ba2 have 8 Se at 3.24 to 3.74 Å. Sm has 6 Se at 2.79 to 3.09 Å [SmSe₆ octahedron, uneven bonds, angles 83 to 97°]. In has 4 Se (1 at 2.53, 2 at 2.62 and 1 at 2.72 Å) [InSe₄, with angles of 93, 103, 109 and 121°]. Se1 has 2 In at 2.62 Å (109° apart), 1 Sm at 3.09 Å and 2 Ba at 3.52 and 3.74 Å. Se2 has 2 Sm at 2.86 Å (97° apart) and 3 Ba at 3.28 Å. Se3 has 1 In at 2.72 Å, 2 Sm at 2.96 Å and 3 Ba (2 at 3.46 and 1 at 3.49 Å). Se4 has 1 Sm at 2.79 Å and 4 Ba (2 at 3.24 and 2 at 3.26 Å). Se5 has 1 In at 2.53 Å and 4 Ba (2 at 3.25 and 2 at 3.31 Å). The shortest Sm–In distance is 3.83 Å.", "Formation energy: −1.645 eV per atom, from bcc Ba (space group Im-3m), rhombohedral Sm (space group R-3m), tetragonal In (space group I4/mmm) and trigonal Se (space group P3_121).", "Magnetism: no moments survive from a start with parallel spins. Sm's 4f moment is left out, since its 4f electrons are held in the core.", "Band gap (PBEsol): 1.02 eV, direct, at Γ."]}, "run_times": {"this_calculation": ["The learned potential PET-OMat, first guess at the structure, which DFT may not use (18 atoms): 9 s on 4 vCPUs (AMD EPYC).", "Our DFT code, PBEsol single point, 2 runs (18 atoms): 46 s (80 k-points) and 1.7 min (20 k-points, spin-polarised) on 4 vCPUs.", "Our DFT code, PBEsol relaxation (18 atoms, 20 k-points, 8 steps): 4.5 min on 4 vCPUs (Intel Xeon).", "Our DFT code, PBEsol single point with band energies (18 atoms, 20 k-points, bands at 48 k-points): 23 s on 16 vCPUs (AMD EPYC).", "Our DFT code, PBEsol single point with band energies, 3 runs (18 atoms, 20 k-points): from 52 s (bands at 5 k-points) to 67 s (bands at 8 k-points) on 4 vCPUs (Intel Xeon), summing to 3.0 min.", "Together these used 46 vCPU-minutes."]}}